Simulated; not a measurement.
{"formula": "Sc2FeZnC", "space_group": "P4/mmm", "property": "surface energy and work function", "of": {"face": "(0 0 1)", "terminations": ["Sc2C, with FeZn at 1.84 Å beneath it as cut", "FeZn, with Sc2C at 1.84 Å beneath it as cut"]}, "method": {"name": "r²SCAN on a slab", "program": "dft", "known_error": "In our r²SCAN tests on four faces of Fe and Ni, work functions were 0.25 to 1.0 eV too low, and Fe's mean surface energy matched measurement; other magnets' are untested."}, "notes": ["The slab was started in the crystal's magnetic order, and no other was tried at the face.", "The surface stress is rough: in our test on one face of a metal, it went from 0.8 to 1.9 N/m with the mesh and the thickness.", "The moments are sizes, for each element's outermost atoms, however deep those lie. Each is within a sphere whose radius is about 0.4 of its atom's shortest bond, so a change in that bond at the face changes the value by that alone.", "The cut breaks 19.3 Sc–Fe (2.93 Å), 19.3 Sc–Zn (2.93 Å) and 4.8 Fe–C (1.84 Å) bonds per nm², for the two new faces together.", "The slab's two sides differ, so its energy and stress are their means, and any pair of numbers is in the order of the terminations.", "The slab is bare and stoichiometric. A learned potential (PET-OMat) chose its cut and starting positions, from which r²SCAN relaxed it, with its middle held. A reconstruction may have been missed, and no other thickness was tried.", "The remaining notes are on the crystal's structure and ground state.", "r²SCAN puts the magnetic metals Cr, Fe and Co too low in energy beside many of their compounds, so one that has been made can seem unstable, most of all where that element is among its competing phases.", "r²SCAN can give a metal moments that are too large, or that the real one lacks, and can choose the wrong order."], "caution": "Some of these results are doubtful; see the notes after them.", "values": {"mean_surface_energy_J_per_m2": 1.94, "work_function_eV": [3.43, 4.16], "mean_tensile_surface_stress_averaged_over_directions_N_per_m": 1.5, "outer_atoms_move_out_from_slab_middle_A": [{"Sc": -0.11, "C": 0.09}, {"Fe": 0.02, "Zn": 0.0}], "moment_within_spheres_of_topmost_atoms_μB": [{"Fe": 2.02}, {"Fe": 2.79}], "their_moment_within_spheres_in_the_crystal_μB": [{"Fe": 1.84}, {"Fe": 1.84}]}, "structure": {"cell": {"a": 4.556, "c": 3.685}, "sites": [["Sc", "2e", 0, 0.5, 0.5], ["Fe", "1a", 0, 0, 0], ["Zn", "1c", 0.5, 0.5, 0], ["C", "1b", 0, 0, 0.5]], "relaxed_in": "r²SCAN", "starting_structure": "a calculated one from the Open Quantum Materials Database", "slab": {"atoms": 20, "thickness_A": 14.7, "surface_cell": {"a": 4.56, "b": 4.56, "gamma": 90.0}}}, "ground_state": {"method": "r²SCAN", "program": "dft", "energy_above_hull_meV_per_atom": 45, "magnetic_order": "antiferromagnetic"}, "notes_on_the_results": {"notes": ["The final run lies 0.03 J/m² below the end of the relaxation, so it may be in another state of its spins or orbitals, in which the atoms weren't relaxed.", "The final run leaves forces of up to 0.12 eV/Å, so the moves are rough.", "Another cut of this face gives 2.02 J/m²."]}, "run_times": {"this_property": ["The learned potential PET-OMat, first guess at the structure, which DFT may not use (10 atoms): 8 s on 4 vCPUs (Intel Xeon).", "The learned potential PET-OMat, screening and relaxations of candidate slabs, 3 runs (at most 96 atoms): from 69 s (1 face) to 3.8 min (12 faces) on 16 vCPUs (AMD EPYC), summing to 6.6 min.", "r²SCAN relaxation in a fixed cell, 5 runs (spin-polarised, cell with vacuum): from 52 s (20 atoms, 64 k-points, 5 steps) to 1.9 min (40 atoms, 30 k-points, 5 steps) on 16 vCPUs (AMD EPYC), summing to 8.0 min.", "r²SCAN single point, 9 runs (spin-polarised): from 18 s (10 atoms, 1,296 k-points) to 2.8 min (30 atoms, 96 k-points, cell with vacuum) on 16 vCPUs, summing to 13 min.", "Together these used 7.5 vCPU-hours.", "These runs were for 5 cuts of its faces together."]}}